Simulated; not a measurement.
{"formula": "VCr2Pt8", "space_group": "Immm", "property": "magnetocrystalline anisotropy and orbital moments", "method": {"name": "r²SCAN with spin–orbit coupling, in the projected form, by second variation, summed by tetrahedra", "program": "dft", "known_error": "On 20 ferromagnetic metals in our tests, given their measured structures and orders, it had the measured easy direction for 16 and the anisotropy constant within a factor of two for 10, but another order can reverse its sign. r²SCAN has no unique form for spins that can tilt. On 60 random magnets with small cells, in the DFT code but with smearing, older PAW data and coarser k-meshes, the spin–orbit part in its multicollinear form, which we trust less, differed from the projected form's by a median of 21%, and had the other sign for 6. In the projected form, second variation came within 10% of self-consistent runs for 56 of the 58 of those that had both."}, "notes": ["These values belong to the calculated collinear order, which may well not be the real one, and another order would have others.", "In the calculated order, spins are opposed in all of the Cr–Cr pairs at 3.70 Å and in none at 3.85 Å. The real crystal's pattern can be another.", "With so heavy an element, second variation can be a third off a self-consistent result.", "The anisotropy is for 0 K, and includes the dipolar energy. We haven't tested the orbital moments against measurements.", "An element's sites are numbered as they come in the structure.", "The remaining notes are on the crystal's structure and ground state.", "r²SCAN puts the magnetic metals Cr, Fe and Co too low in energy beside many of their compounds, so one that has been made can seem unstable, most of all where that element is among its competing phases.", "r²SCAN can give a metal moments that are too large, or that the real one lacks, and can choose the wrong order."], "values": {"anisotropy_constant_MJ_per_m3": 3.82, "anisotropy_energy_meV_per_magnetic_atom": 2.0, "easy_axis": "c", "hard_axis": "b", "direction_is_clear_of_the_k_point_error": true, "orbital_moments_μB": {"spins along c": {"Cr": 0.072, "Pt2": 0.012, "Pt3": 0.029}, "spins along a": {"Cr": 0.072, "Pt2": 0.04, "Pt3": 0.011}}}, "structure": {"cell": {"a": 3.847, "b": 7.687, "c": 11.49}, "sites": [["V", "2a", 0, 0, 0], ["Cr", "4i", 0, 0, 0.339], ["Pt", "4h", 0, 0.2413, 0.5], ["Pt", "4j", 0.5, 0, 0.1626], ["Pt", "8l", 0, 0.2548, 0.1633]], "relaxed_in": "r²SCAN", "starting_structure": "a calculated one from the Alexandria database"}, "ground_state": {"method": "r²SCAN", "program": "dft", "energy_above_hull_meV_per_atom": 100, "magnetic_order": "antiferromagnetic"}, "notes_on_the_results": {"notes": ["Spin–orbit coupling is added to the collinear state by second variation. In r²SCAN the spin moments within atomic spheres are Cr ±2.99, Pt2 ±0.04, Pt3 ±0.05 μB.", "The easiest direction is c. Spins along a cost 2.02 meV per magnetic atom more, and along b, the hardest, 2.88. The barrier between the first two is K = 3.82 MJ/m³, to within about 0.09 from the k-points and how they are summed.", "In meV per magnetic atom, the energy along a less that along c is made of +2.00 from spin–orbit coupling in second variation with smearing, +0.05 from removing the smearing and −0.03 from the dipolar fields between the atoms (without a sample's shape). Half the change in each element's spin–orbit energy is V −0.08, Cr −0.04, Pt +2.22. That splits what two elements cause together equally between them, and would add up to the first part if second order were exact.", "Orbital moments are means over a site's atoms, projected on orthogonalised (Löwdin) atomic orbitals, in second variation, and positive where parallel to the atom's spin.", "The dipolar part is summed over the spin density of the run without spin–orbit coupling. It leaves out each atom's field on itself, taking an atom to be all the points that lie nearest to it.", "In its projected form, r²SCAN sees the spin density only along the direction that is being tested, so a tilt of the spins away from that direction has no exchange field.", "The finest k-mesh has 10,125 points. The directions' energies are summed on it by tetrahedra, which have no smearing but converge more slowly with the k-mesh. The density, the spin and orbital moments and the elements' shares have a Gaussian smearing of 0.1 eV. The PAW data and the cutoff, of 627 eV, are the defaults of the DFT code."]}, "run_times": {"this_property": ["r²SCAN single point (11 atoms, 375 k-points, spin-polarised): 56 s on 8 vCPUs (Intel Xeon).", "NumPy and SciPy, dipolar sum over the spin density: 5 s on 8 vCPUs (Intel Xeon).", "r²SCAN single point with force-theorem magnetic anisotropy, continued from the converged state, 2 runs (11 atoms, 375 k-points, spin-polarised): 8.6 min (3,000-point k-mesh for the non-self-consistent bands) and 21 min (10,125-point k-mesh for the non-self-consistent bands) on 8 vCPUs (Intel Xeon).", "Together these used 4.1 vCPU-hours."]}}